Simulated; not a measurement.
{"formula": "Zr2TaSe6", "space_group": "C2/m", "property": "optical response and colour of a metal", "method": {"name": "r²SCAN+rVV10", "program": "dft", "known_error": "In our tests on 21 metals, its reflectance near 633 nm missed the measured one by 4 percentage points in the median, but by 19 to 28 in copper, TiN and AuAl₂, and in an earlier test by 38 in VN."}, "notes": ["The spectrum is that of independent particles, without local fields or spin–orbit coupling. The free electrons' damping isn't calculated, but taken as 0.1 eV. The transitions between bands are smeared by 0.1 eV, and their lifetimes, which would smooth peaks and dips, are left out.", "A reflectance is a flat surface's at normal incidence, and the colour is that of its mirror reflection in daylight. They and ε are means over polarisations. The film is free-standing and has that mean ε, and the sunlight is AM1.5G. The sphere is far smaller than the wavelength, and a value for a range is a mean over photon energy. The dip is the lowest clear local minimum from 390 to 750 nm, and its place is only rough.", "Local fields would change ε most for light polarised perpendicular to its layers.", "The lowest plasmon is taken as the first energy at which ε₁ rises through zero with an ε₂ under 2, or under 5 if that zero is sharp. The strongest peak of energy loss can lie far higher."], "structure": {"cell": {"a": 16.545, "b": 3.672, "c": 7.676, "beta": 106.25}, "sites": [["Zr", "4i", 0.3345, 0, 0.6677], ["Ta", "2a", 0, 0, 0], ["Se", "4i", 0.1628, 0, 0.0746], ["Se", "4i", 0.1654, 0, 0.5855], ["Se", "4i", 0.4962, 0, 0.24]], "relaxed_in": "r²SCAN+rVV10", "starting_structure": "a calculated one from the Alexandria database"}, "values": {"unscreened_plasma_energy_of_free_electrons_eV": 2.64, "least_unscreened_plasma_energy_over_polarisations_eV": 1.0, "polarisation_of_plasmon_and_onset": "in the direction in which the crystal conducts best", "lowest_plasmon_eV": 0.88, "interband_onset_eV": null, "width_of_clear_window_above_plasmon_eV": 0.03, "reflectance_percent": {"450 nm": 24, "550 nm": 43, "633 nm": 47, "650 nm": 46}, "permittivity_at_633_nm": {"ε1": 3.1, "ε2": 16}, "dip_in_reflectance": {"wavelength_nm": 400, "reflectance_percent": 19}, "interband_ε2": {"0.5 eV": 3.5, "0.75 eV": 1.1, "1 eV": 1.3, "1.25 eV": 5.5, "1.5 eV": 7.9, "2 eV": 15, "3 eV": 3.2, "5 eV": 10}, "colour_CIELAB": {"L*": 71, "a*": -2, "b*": 24, "C*": 24}, "sunlight_absorbed_by_an_opaque_piece_percent": 63, "daylight_through_a_10_nm_film_percent": 45, "width_of_hyperbolic_range_eV": 0.36, "absorption_of_a_small_sphere_in_water_um2_per_um3": {"400 to 700 nm": 19, "700 to 1350 nm": 3.2}, "mean_interband_ε2_from_800_to_2500_nm": 3.5}, "ground_state": {"method": "r²SCAN+rVV10", "program": "dft", "energy_above_hull_meV_per_atom": 41, "magnetic_order": "none"}, "notes_on_the_results": {"notes": ["The free electrons' plasma energy is 2.64 eV (3.6 along b, 2.7 at 50° from a and 1.0 at 33° from c). The plasmon is given for light polarised in the direction in which the crystal conducts best. With the transitions between bands, the lowest plasmon lies at 0.88 eV, where that polarisation's ε₁ rises through zero and ε₂, with the free electrons' part, is 2.7. With such a loss a zero counts only if its width is under a fifth of its energy, and this one's width is 0.11 eV, which depends on the assumed damping.", "Up to 8 eV, the mean ε₂ of the transitions between bands has local peaks of 17 at 1.9 eV and 11 at 5.4 eV. For light polarised in the direction in which the crystal conducts best, the ε₂ of the transitions between bands is already over 1 at 0.3 eV, the lowest energy that is looked at, so no onset is given. But it falls under 1 higher up. Counting only energies below 5 eV, it stays there longest from 0.42 eV, and that stretch ends at 0.91 eV. It stays under 1 from the plasmon up to 0.91 eV, which is a clear window of 0.03 eV, less than the transitions are smeared by.", "At 633 nm, by axis, ε is −1.6 + 23i at 50° from a, 1.5 + 20i along b and 9.3 + 6.5i at 34° from c. Depending on the polarisation, the reflectance runs from 31 to 57%, a contrast of 25 points by the unrounded values.", "Between 0.5 and 5 eV, a small sphere of it in water absorbs with its most prominent peak at 2.48 eV, where its cross-section for each volume is 30 μm² per μm³ and ε is −1.6 + 5.5i for the polarisation that absorbs most. The sphere's plasmon needs ε₁ near −3.5 and a small ε₂.", "From 0.46 eV to 0.82 eV the crystal is hyperbolic: ε₁ is negative for one polarisation and positive for another, and in both larger in size than ε₂. The loss matters least at 0.53 eV, where ε is −31 + 8.8i along b and 3.8 + 1.1i at 32° from c. Its lower end is set by the positive ε₁, and just beyond it ε is 1.6 + 1.9i at 32° from c. Its upper end is set by the negative ε₁, and just beyond it ε is −2.8 + 2.9i along b."]}, "run_times": {"this_property": ["r²SCAN+rVV10 single point with independent-particle optics (9 atoms, 288 k-points, 146 bands, k·p interpolation between the k-points): 44 s on 16 vCPUs (AMD EPYC)."]}}